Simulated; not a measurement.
{"material": "ZrO2 with Gd on 12.5% of the cation sites and Nb on 12.5% of the cation sites, stress-free", "wanted": "its permittivity, stiffness and piezoelectric constants", "series": ["Fluorite oxides with 4 Gd on cation sites and 4 Nb on cation sites, in a cell of 32 formula units, stress-free: the host changes", "ZrO2 with 4 X on cation sites and 4 Nb on cation sites, in a cell of 32 formula units, stress-free: the element X changes", "ZrO2 with n Gd on cation sites and n Nb on cation sites, in a cell of 32 formula units, stress-free: the number n changes"], "method": "Plane-wave PAW DFT in our DFT code, at 0 K, in a neutral periodic cell of 32 formula units, Zr24Gd4Nb4O64, with a smooth cutoff centred at 570 eV (510 in HSE06). Structures were searched with the learned potential PET-MAD, and relaxed on the forces of r²SCAN+rVV10. The cations are in one fixed quasi-random arrangement. The search for the tetragonal phase leans against forms in which Hf and Zr lose their eighth bond, so such a form can lie lower. The cell's edges are relaxed and its angles held, but for the monoclinic one. The 4f shell of Gd is held in the core. Values in r²SCAN, PBEsol, LDA and HSE06 are each relaxed again in that functional, on its own lattice. Gaps are between the last filled and the first empty level on four k-points that include Γ, after a search for lower electronic states. Optical permittivities and Born charges are by perturbation theory, on k-points that our DFT code refines. The ions' harmonic response, the stiffness and the Berry phases are by finite differences on the k-point (¼, ¼, ¼), and in HSE06 on those four points.", "definitions": "Permittivities are relative and at fixed strain, stiffnesses are at fixed field, and piezoelectric constants are the proper ones. All are those of one domain, with no part from moving walls, hopping defects or a change of phase. Axes 1, 2 and 3 are x, y and z, which lie along or near each cell's a, b and c. In the polar phase a is the long axis, and c points along the polarisation as counted from the fluorite structure. The tetragonal phase has a cell like the fluorite's, and its fourfold axis is that of its largest shift, which is usually a. d33f is along c, with the plane across it clamped. A mean is a third of the trace. The effective polar frequency is that at which one vibration with all the Born charges' strength would give the ions' part of the permittivity. The shifts are means along axis 3, for a field or a strain along it, and linearity is tested only there. Coordinations are Hoppe's effective ones.", "known_errors": ["Mean errors of r²SCAN+rVV10 against measurements at room temperature, with marks that were set beforehand: monoclinic and polar fluorites' static permittivity, 17% on 4 values (mark 25%); bulk yttria-stabilised zirconia's static permittivity, 21% on 4 values (mark 20%) and 44% on 1 change with doping, which misses; doped tetragonal and cubic films' static permittivity, 41% on 6 values (mark 25%), which misses; yttria-stabilised zirconia's optical permittivity, 9% on 1 value (mark 10%).", "For HfO2 and its alloys alone, the sizes were off by these amounts: static permittivity −31 to +145% (8 values).", "For ZrO2 and its alloys alone, the sizes were off by these amounts: static permittivity −11 to +27% (6 values); optical permittivity +9% (1 value).", "Laboratories differ by up to about half on these permittivities. Stiffnesses, piezoelectric constants, strained films and uncompensated vacancies weren't checked against measurements.", "Against denser k-meshes, in one or two doped cells, the semilocal permittivities, stiffnesses and e33 moved by 0.2% at most, and the shears' e by under 2%, but the one k-point splits tetragonal HfO2's two equal principal values by up to 6%.", "In 16 polar cells VASP, along our DFT code's patterns of shifts, differed on average by 2.9% in the ions' part of ε33, 3.7% in e33 and 0.6% in C33.", "In 3 doped hafnias, the standard deviation between two or three quasi-random arrangements was 0 to 2% in the monoclinic phase's mean static permittivity, 1 to 5% in the polar one's, 18 to 39% in the tetragonal one's and 7 to 43% in e33.", "In 5 doped zirconias, the standard deviation between two or three quasi-random arrangements was 0 to 1% in the monoclinic phase's mean static permittivity, 1 to 10% in the polar one's, 2 to 7% in the tetragonal one's and 3 to 32% in e33."], "doubts": ["Some of these results are doubtful; see the notes after them."], "phases": {"polar orthorhombic (Pca2₁)": {"mean_static_permittivity": {"r²SCAN+rVV10": 28.6, "r²SCAN": 31.2, "PBEsol": 29.7, "LDA": 27.2, "HSE06": 35.8}, "static_permittivity_11_22_33": {"r²SCAN+rVV10": [23.0, 30.5, 32.4], "r²SCAN": [23.3, 32.6, 37.5], "PBEsol": [24.5, 32.6, 32.2], "LDA": [22.9, 29.6, 29.0], "HSE06": [21.8, 34.6, 50.9]}, "mean_optical_permittivity": {"r²SCAN+rVV10": 5.15, "r²SCAN": 5.1, "PBEsol": 5.62, "LDA": 5.62, "HSE06": 4.66}, "e33_C_per_m2": {"r²SCAN+rVV10": -2.44, "r²SCAN": -2.72, "PBEsol": -2.11, "LDA": -2.25, "HSE06": -2.04}, "e31_C_per_m2": {"r²SCAN+rVV10": -2.6, "r²SCAN": -3.63, "PBEsol": -2.25, "LDA": -1.59, "HSE06": -3.02}, "e32_C_per_m2": {"r²SCAN+rVV10": -2.43, "r²SCAN": -2.9, "PBEsol": -2.12, "LDA": -1.9, "HSE06": -2.72}, "e15_C_per_m2": {"r²SCAN+rVV10": -0.35, "r²SCAN": -0.47, "PBEsol": -0.34, "LDA": -0.22, "HSE06": -0.5}, "e24_C_per_m2": {"r²SCAN+rVV10": 0.87, "r²SCAN": 0.84, "PBEsol": 0.91, "LDA": 0.91, "HSE06": 0.89}, "d33_pm_per_V": {"r²SCAN+rVV10": -4.7, "r²SCAN": -5.0, "PBEsol": -4.0, "LDA": -5.1, "HSE06": -4.2}, "d31_pm_per_V": {"r²SCAN+rVV10": -6.0, "r²SCAN": -13.8, "PBEsol": -5.0, "LDA": -1.6, "HSE06": -13.2}, "d32_pm_per_V": {"r²SCAN+rVV10": -3.5, "r²SCAN": -4.0, "PBEsol": -3.1, "LDA": -2.8, "HSE06": -3.7}, "d15_pm_per_V": {"r²SCAN+rVV10": -4.5, "r²SCAN": -7.4, "PBEsol": -4.6, "LDA": -2.6, "HSE06": -21.9}, "d24_pm_per_V": {"r²SCAN+rVV10": 11.1, "r²SCAN": 11.7, "PBEsol": 12.3, "LDA": 11.4, "HSE06": 14.6}, "d33f_pm_per_V": {"r²SCAN+rVV10": -7.33, "r²SCAN": -8.37, "PBEsol": -6.43, "LDA": -6.68, "HSE06": -7.08}, "C11_C22_C33_GPa": {"r²SCAN+rVV10": [304, 354, 332], "r²SCAN": [243, 340, 332], "PBEsol": [306, 347, 328], "LDA": [359, 371, 337], "HSE06": [185, 349, 347]}, "C23_C13_C12_GPa": {"r²SCAN+rVV10": [111, 84, 116], "r²SCAN": [102, 59, 84], "PBEsol": [115, 92, 122], "LDA": [125, 115, 151], "HSE06": [119, 42, 73]}, "C44_C55_C66_GPa": {"r²SCAN+rVV10": [79, 74, 113], "r²SCAN": [75, 61, 102], "PBEsol": [74, 71, 108], "LDA": [80, 82, 120], "HSE06": [63, 23, 68]}, "Hill_bulk_and_shear_moduli_GPa": {"r²SCAN+rVV10": [178, 96], "r²SCAN": [150, 88], "PBEsol": [181, 92], "LDA": [205, 100], "HSE06": [140, 63]}, "gap_eV": {"r²SCAN+rVV10": 3.51, "r²SCAN": 3.55, "PBEsol": 3.08, "LDA": 3.08, "HSE06": 5.01}, "lattice_constants_A": {"r²SCAN+rVV10": [5.294, 5.088, 5.113], "r²SCAN": [5.318, 5.101, 5.13], "PBEsol": [5.278, 5.077, 5.1], "LDA": [5.229, 5.041, 5.058], "HSE06": [5.357, 5.093, 5.134]}, "what_explains_them_in_r²SCAN+rVV10": {"volume_per_cation_site_A3": 34.43, "density_g_per_cm3": 6.351, "by_element": {"Gd": {"coordination": 6.7, "bond_A": 2.291, "bader_charge_e": 2.21, "mean_born_charge_e": 4.08, "shift_against_O_pm_per_MV_per_cm": 1.34, "shift_against_O_pm_per_percent_of_strain": -2.35}, "Zr": {"coordination": 6.6, "bond_A": 2.147, "bader_charge_e": 2.69, "mean_born_charge_e": 5.41, "shift_against_O_pm_per_MV_per_cm": 1.15, "shift_against_O_pm_per_percent_of_strain": -1.56}, "Nb": {"coordination": 6.1, "bond_A": 2.029, "bader_charge_e": 2.87, "mean_born_charge_e": 6.29, "shift_against_O_pm_per_MV_per_cm": 1.17, "shift_against_O_pm_per_percent_of_strain": -1.75}, "O": {"coordination": 3.2, "bond_A": 2.136, "bader_charge_e": -1.33, "mean_born_charge_e": -2.68}}, "largest_shear_stress_that_the_held_shape_leaves_GPa": 0.3, "anions'_mean_polar_shift_A": 0.282, "effective_polar_frequency_per_cm": 281, "ions'_part_of_the_permittivity_33": {"linear": 27.3, "between fields of ±1 MV/cm": 27.5}, "with_the_ions_clamped": {"e33_C_per_m2": 0.65, "C33_GPa": 414}, "ions'_part_of_e33_C_per_m2": {"linear": -3.09, "between strains of ±0.5%": -3.09}}}, "tetragonal (P4₂/nmc)": {"mean_static_permittivity": {"r²SCAN+rVV10": 35.8, "r²SCAN": 37.6, "PBEsol": 38.4, "LDA": 35.5, "HSE06": 36.6}, "static_permittivity's_principal_values": {"r²SCAN+rVV10": [23.1, 41.0, 43.3], "r²SCAN": [22.8, 44.3, 45.7], "PBEsol": [25.2, 43.6, 46.5], "LDA": [25.6, 38.2, 42.7], "HSE06": [23.2, 42.8, 43.7]}, "mean_optical_permittivity": {"r²SCAN+rVV10": 5.1, "r²SCAN": 5.07, "PBEsol": 5.58, "LDA": 5.6, "HSE06": 4.72}, "Hill_bulk_and_shear_moduli_GPa": {"r²SCAN+rVV10": [193, 60]}, "gap_eV": {"r²SCAN+rVV10": 3.74, "r²SCAN": 3.76, "PBEsol": 3.31, "LDA": 3.27, "HSE06": 4.97}, "lattice_constants_A": {"r²SCAN+rVV10": [5.137, 5.21, 5.122], "r²SCAN": [5.148, 5.235, 5.133], "PBEsol": [5.125, 5.188, 5.109], "LDA": [5.085, 5.127, 5.068], "HSE06": [5.133, 5.214, 5.118]}, "share_of_Hf_and_Zr_with_eight_bonds_of_those_that_vacancies_allow": {"r²SCAN+rVV10": 1.0, "r²SCAN": 1.0, "PBEsol": 1.0, "LDA": 1.0, "HSE06": 1.0}, "what_explains_them_in_r²SCAN+rVV10": {"volume_per_cation_site_A3": 34.27, "density_g_per_cm3": 6.38, "by_element": {"Gd": {"coordination": 7.8, "bond_A": 2.344, "bader_charge_e": 2.23, "mean_born_charge_e": 4.12, "shift_against_O_pm_per_MV_per_cm": 1.29}, "Zr": {"coordination": 6.7, "bond_A": 2.155, "bader_charge_e": 2.7, "mean_born_charge_e": 5.48, "shift_against_O_pm_per_MV_per_cm": 1.53}, "Nb": {"coordination": 4.3, "bond_A": 1.913, "bader_charge_e": 2.83, "mean_born_charge_e": 5.97, "shift_against_O_pm_per_MV_per_cm": 1.81}, "O": {"coordination": 3.0, "bond_A": 2.131, "bader_charge_e": -1.33, "mean_born_charge_e": -2.68}}, "largest_shear_stress_that_the_held_shape_leaves_GPa": 0.3, "anions'_mean_tetragonal_shift_along_a_b_c_A": [0.12, 0.24, 0.08], "effective_polar_frequency_per_cm": 245, "ions'_part_of_the_permittivity_33": {"linear": 38.0, "between fields of ±1 MV/cm": 38.2}}}, "monoclinic (P2₁/c)": {"mean_static_permittivity": {"r²SCAN+rVV10": 21.8, "r²SCAN": 22.1, "PBEsol": 22.5, "LDA": 21.2, "HSE06": 21.2}, "static_permittivity's_principal_values": {"r²SCAN+rVV10": [17.1, 23.2, 25.1], "r²SCAN": [17.5, 23.2, 25.5], "PBEsol": [17.8, 23.6, 26.1], "LDA": [16.8, 22.2, 24.5], "HSE06": [17.2, 21.8, 24.5]}, "mean_optical_permittivity": {"r²SCAN+rVV10": 5.03, "r²SCAN": 4.96, "PBEsol": 5.44, "LDA": 5.45, "HSE06": 4.58}, "Hill_bulk_and_shear_moduli_GPa": {"r²SCAN+rVV10": [143, 85]}, "gap_eV": {"r²SCAN+rVV10": 3.35, "r²SCAN": 3.33, "PBEsol": 2.89, "LDA": 2.92, "HSE06": 4.52}, "lattice_constants_A": {"r²SCAN+rVV10": [5.287, 5.139, 5.266], "r²SCAN": [5.351, 5.172, 5.255], "PBEsol": [5.307, 5.145, 5.24], "LDA": [5.237, 5.097, 5.212], "HSE06": [5.364, 5.174, 5.218]}, "what_explains_them_in_r²SCAN+rVV10": {"angles_deg": [90.0, 90.0, 98.8], "volume_per_cation_site_A3": 35.35, "density_g_per_cm3": 6.186, "by_element": {"Gd": {"coordination": 6.7, "bond_A": 2.279, "bader_charge_e": 2.19, "mean_born_charge_e": 4.01, "shift_against_O_pm_per_MV_per_cm": 0.52}, "Zr": {"coordination": 6.7, "bond_A": 2.145, "bader_charge_e": 2.68, "mean_born_charge_e": 5.35, "shift_against_O_pm_per_MV_per_cm": 0.64}, "Nb": {"coordination": 6.3, "bond_A": 2.042, "bader_charge_e": 2.87, "mean_born_charge_e": 6.32, "shift_against_O_pm_per_MV_per_cm": 0.64}, "O": {"coordination": 3.3, "bond_A": 2.139, "bader_charge_e": -1.32, "mean_born_charge_e": -2.65}}, "largest_shear_stress_that_the_held_shape_leaves_GPa": 0.8, "effective_polar_frequency_per_cm": 329, "ions'_part_of_the_permittivity_33": {"linear": 18.0, "between fields of ±1 MV/cm": 18.0}}}}, "changes": {"from": "ZrO2, stress-free", "the polar phase's mean static permittivity": {"r²SCAN+rVV10": 3.6, "r²SCAN": 5.4, "PBEsol": 3.3, "LDA": 2.7, "HSE06": 11.0, "methods_agree_on_the_sign": "yes"}, "the polar phase's e33, in C/m²": {"r²SCAN+rVV10": -0.78, "r²SCAN": -1.24, "PBEsol": -0.55, "LDA": -0.47, "HSE06": -0.63, "methods_agree_on_the_sign": "yes"}, "the polar phase's d33 with its plane clamped, in pm/V": {"r²SCAN+rVV10": -2.9, "r²SCAN": -4.47, "PBEsol": -2.14, "LDA": -1.92, "HSE06": -3.52, "methods_agree_on_the_sign": "yes"}, "the tetragonal phase's mean static permittivity": {"r²SCAN+rVV10": -12.9, "r²SCAN": -19.2, "PBEsol": -13.1, "LDA": -4.7, "HSE06": -15.7, "methods_agree_on_the_sign": "yes"}, "the monoclinic phase's mean static permittivity": {"r²SCAN+rVV10": 2.0, "r²SCAN": 2.0, "PBEsol": 1.9, "LDA": 1.7, "HSE06": 2.0, "methods_agree_on_the_sign": "yes"}}, "r²SCAN+rVV10_structure_of_the_polar_phase": {"cell_A": [[10.588, 0.0, 0.0], [0.0, 10.176, 0.0], [0.0, 0.0, 10.226]], "fractional_positions": {"Gd": "0.9903 0.9943 0.9958; 0.5105 0.7570 0.7471; 0.4856 0.4954 0.4975; 0.2401 0.2537 0.0048", "Zr": "0.9826 0.9939 0.4986; 0.0109 0.7563 0.7456; 0.0106 0.7582 0.2475; 0.9869 0.4931 0.9987; 0.9839 0.4942 0.5002; 0.0156 0.2589 0.7473; 0.0161 0.2593 0.2538; 0.7630 0.9913 0.7521; 0.7649 0.9914 0.2494; 0.7365 0.7615 0.0027; 0.7331 0.7633 0.4994; 0.7669 0.4917 0.2438; 0.7343 0.2564 0.9979; 0.7364 0.2572 0.4979; 0.4829 0.9849 0.0023; 0.4852 0.9946 0.5031; 0.5176 0.7594 0.2519; 0.4867 0.4920 0.0011; 0.5126 0.2578 0.7498; 0.2626 0.9903 0.7504; 0.2624 0.9894 0.2506; 0.2366 0.7540 0.0011; 0.2335 0.7629 0.5035; 0.2337 0.2604 0.5025", "Nb": "0.7674 0.4901 0.7500; 0.5194 0.2548 0.2475; 0.2662 0.4885 0.7554; 0.2648 0.4934 0.2508", "O": "0.8628 0.8461 0.8672; 0.8827 0.8593 0.6227; 0.8653 0.8589 0.3738; 0.8763 0.8497 0.1284; 0.9328 0.5830 0.8115; 0.8128 0.5917 0.5809; 0.9321 0.5929 0.3230; 0.8189 0.5902 0.0679; 0.8584 0.3622 0.8700; 0.8863 0.3600 0.6235; 0.8617 0.3613 0.3744; 0.8882 0.3589 0.1222; 0.9206 0.0994 0.8096; 0.8147 0.0929 0.5660; 0.9291 0.0934 0.3233; 0.8052 0.0929 0.0742; 0.6232 0.8950 0.8800; 0.6351 0.9091 0.6202; 0.6156 0.8990 0.3728; 0.6306 0.8931 0.1269; 0.6909 0.6389 0.8201; 0.5672 0.6819 0.5485; 0.6833 0.6567 0.3163; 0.5687 0.6585 0.0658; 0.6143 0.3943 0.8714; 0.6468 0.3953 0.6293; 0.6111 0.3811 0.3610; 0.6387 0.3904 0.1207; 0.6747 0.1574 0.8248; 0.5642 0.1679 0.5685; 0.6797 0.1602 0.3159; 0.5598 0.1626 0.0808; 0.3606 0.8625 0.8802; 0.3744 0.8660 0.6194; 0.3659 0.8618 0.3739; 0.3869 0.8425 0.1244; 0.4198 0.5827 0.8296; 0.3093 0.6000 0.5932; 0.4231 0.5925 0.3023; 0.3106 0.5803 0.0741; 0.3660 0.3620 0.8674; 0.3754 0.3549 0.6292; 0.3529 0.3605 0.3656; 0.3981 0.3593 0.1339; 0.4267 0.0963 0.8285; 0.3182 0.0960 0.5722; 0.4366 0.1074 0.3222; 0.3216 0.0720 0.0810; 0.1211 0.8749 0.8663; 0.1300 0.8967 0.6217; 0.1122 0.8859 0.3743; 0.1417 0.8822 0.1296; 0.1809 0.6408 0.8196; 0.0633 0.6638 0.5647; 0.1850 0.6463 0.3196; 0.0627 0.6620 0.0652; 0.1151 0.3952 0.8714; 0.1375 0.4010 0.6289; 0.1152 0.3958 0.3793; 0.1365 0.4111 0.1367; 0.1679 0.1465 0.8183; 0.0643 0.1659 0.5671; 0.1824 0.1543 0.3271; 0.0641 0.1690 0.0886"}}, "notes_on_the_results": {"doubts": ["In HSE06 the polar cell lies 38% of the way from the pure phase to the tetragonal phase, so its piezoelectric constants can be far from an undistorted one's.", "The polar phase's softest strain has a modulus of 73 GPa in r²SCAN+rVV10, 56 GPa in r²SCAN, 70 GPa in PBEsol, 80 GPa in LDA and 23 GPa in HSE06, so the constants d that involve it are uncertain."]}, "run_times": ["one phase's search with PET-MAD, and its r²SCAN+rVV10 relaxations in our DFT code, 6 runs (96 atoms): 205 to 443 s each on 8 vCPUs (AMD EPYC).", "r²SCAN+rVV10 relaxations and responses to fields and strains, for 3 phases, in our DFT code (96 atoms): 3,423 s on 16 vCPUs (AMD EPYC).", "the phases relaxed again in r²SCAN, in our DFT code, with steps from PET-MAD (96 atoms): 226 s on 8 vCPUs (AMD EPYC).", "r²SCAN relaxations and responses to fields and strains, for 3 phases, in our DFT code (96 atoms): 1,764 s on 16 vCPUs (AMD EPYC).", "the phases relaxed again in PBEsol, in our DFT code, with steps from PET-MAD (96 atoms): 153 s on 8 vCPUs (AMD EPYC).", "PBEsol relaxations and responses to fields and strains, for 3 phases, in our DFT code (96 atoms): 1,441 s on 16 vCPUs (AMD EPYC).", "the phases relaxed again in LDA, in our DFT code, with steps from PET-MAD (96 atoms): 182 s on 8 vCPUs (AMD EPYC).", "LDA relaxations and responses to fields and strains, for 3 phases, in our DFT code (96 atoms): 965 s on 16 vCPUs (AMD EPYC).", "HSE06 relaxations and responses to fields and strains, for 3 phases, in our DFT code (96 atoms): 457 s on one H100."]}